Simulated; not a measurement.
{"material": "amorphous SiO₂/largely crystalline HfO₂ with an oxide layer of 50% Lu and 50% Nb, at 3.6×10¹⁴ cations/cm²", "family": "thinner and thicker dipole layers between amorphous silica and largely crystalline hafnia", "design": {"dopant": "Lu", "codopant": "Nb", "share": 50, "cations": 4}, "added_cations_1e14_per_cm2": {"Lu": 1.81, "Nb": 1.81}, "method": "Learned potentials made this structure. NEP89 quenched the two films, and PET-MAD relaxed them, and then, with every mass set to 25 u, melted the middle of the stack at 5000 K, held it at 3200 K for 4.5 ps, cooled it to 1400 K in 9 ps and then to 100 K, and relaxed it. r²SCAN at 500 eV (PAW, Γ point, dipole correction) then relaxed it for up to 12 steps, towards 0.12 eV/Å. Atoms tagged 0 stayed where the potentials put them, and those tagged 2 moved as one body. The undoped stacks' and crystalline oxides' values were calculated beforehand in the DFT code, with the same PAW files. A threshold shift is the vacuum step of a blank, which is the same stack with a layer of HfO₂, less this stack's. The blank's layer has as many cations as this one. What HSE06 adds to the blank is taken from a blank with eight. No cell was tested for whether bonds still join the silica to the hafnia.", "check_against_measurements": "At this dose the method failed its check. With La, Al and Y, mean shifts from the blank were 0.165 V off, where predicting no shift gives 0.166, though the three came out in the measured order. From the stack with no layer, which wasn't the check's zero, they were 0.05 V off. The measured values were interpolated or scaled from other doses, and the other elements and quantities are unchecked at this one. No measured shift was compared for Lu. No measured shift was compared for Nb.", "limits": "There is no silicon channel, gate metal or fixed charge, and the layer was put at the interface by hand. The potentials have no explicit long-range electrostatics. PET-MAD's energies favour large dipoles more than r²SCAN's do, so it probably exaggerates differences between layers. The slab's free faces can set its gap. The melt's height is fixed by an assumed volume for each oxide, which the added thickness mostly repeats.", "note": "This is one small glass. Its step scatters from glass to glass by 0.6 to 1.2 V, depending on the layer, so only the mean of many is a prediction. A state's shares are as the DFT code divides it among the atoms, and another division would give other shares.", "zero_of_the_shifts": "The blank only adds HfO₂ to HfO₂, which should shift nothing, yet its vacuum step lies 0.21 ± 0.05 V from that of the stack with no layer, for an unknown cause. So the zero of these shifts is unsure by about that much, and those from the blank were mostly more negative than the measured ones. This layer's mean shift is negative from the blank and positive from the stack with no layer, so the calculation doesn't show which way it moves a threshold.", "threshold_shift_of_all_cells_V": {"mean": -0.045, "standard_error": 0.076, "cells": 127, "mean_from_the_stack_with_no_layer": 0.175}, "r2SCAN": {"vacuum_step_hafnia_less_silica_eV": -0.036, "slab_gap_eV": 3.502, "highest_filled_state_shares": {"O": 0.96, "Si": 0.0, "Hf": 0.04, "Nb": 0.0, "Lu": 0.0}, "lowest_empty_state_shares": {"O": 0.32, "Si": 0.0, "Hf": 0.11, "Nb": 0.57, "Lu": 0.0}, "threshold_shift_V": -1.277, "largest_force_left_eV_per_angstrom": 0.094, "dopants": {"Lu": {"effective_coordination_number": 4.76, "oxygen_bond_angstrom": 2.17, "share_of_its_oxygens_on_Si": 0.6, "share_of_its_oxygens_on_Hf": 0.6}, "Nb": {"effective_coordination_number": 4.84, "oxygen_bond_angstrom": 1.929, "share_of_its_oxygens_on_Si": 0.09, "share_of_its_oxygens_on_Hf": 0.82}}, "Si_O_Si_bridges": 41, "oxygens_on_one_Si": 13, "O_O_bonds": 0}, "structure_from_the_learned_potentials": {"cell_angstrom": [10.5, 10.5, 28.0], "elements": "O Si O Si O O O Si Si Si Si O O O O O O O Si O O O O O O O O Si Si O O O Si Si Si Si O O O O O Si O Si Si O O Si O O O Si Si Si O O Si O O O O O O O O O O Si Si O O Si O O O O Hf O Hf O Hf O O O O O O O Hf O O O O Hf O Hf Hf Hf Hf Hf O O O O O O O O Hf Hf O O O O O O O O Hf Hf O O Hf O Hf O O Hf O Hf O Hf O O Hf O Hf O Hf Hf O Hf O O O Nb O Nb Lu Lu O O O O O O", "tags": "111000110111011110001100110111010010110011110001111000000001000001000001122112111111121221121221221122221211112111222112122222222112112122121122111111111111", "positions_angstrom": [[6.093, 4.392, 11.766], [0.971, 1.117, 12.659], [6.185, 2.832, 9.542], [8.991, 2.382, 6.478], [5.299, 9.043, 7.377], [9.316, 6.219, 5.392], [10.476, 0.98, 13.933], [7.738, 0.661, 11.738], [4.609, 7.704, 7.96], [1.589, 3.943, 11.554], [5.913, 4.31, 10.145], [0.722, 10.316, 11.693], [9.418, 9.768, 7.739], [8.653, 9.775, 11.795], [7.031, 5.366, 9.702], [3.389, 6.794, 11.908], [4.479, 4.94, 9.654], [3.86, 3.095, 8.265], [1.38, 1.75, 6.837], [6.755, 5.609, 5.384], [2.826, 4.051, 12.586], [4.619, 7.786, 9.613], [10.026, 8.776, 5.391], [5.055, 3.831, 6.125], [4.963, 2.497, 13.593], [8.295, 1.415, 10.343], [8.08, 2.36, 7.832], [4.595, 7.655, 11.268], [9.883, 6.134, 11.512], [10.258, 7.643, 11.991], [10.437, 7.407, 7.589], [7.896, 1.615, 13.008], [5.292, 5.45, 6.058], [2.692, 6.386, 6.409], [3.031, 1.401, 9.302], [8.342, 5.941, 9.017], [6.026, 7.026, 11.856], [9.684, 5.789, 9.911], [0.071, 2.704, 6.75], [8.96, 0.892, 5.773], [2.026, 4.13, 9.942], [9.217, 8.587, 16.446], [0.547, 5.119, 11.956], [10.102, 9.177, 11.422], [9.948, 10.167, 6.241], [8.339, 5.241, 7.577], [8.464, 3.611, 5.559], [7.324, 1.704, 9.108], [6.188, 0.353, 11.499], [0.321, 8.914, 16.492], [0.863, 2.504, 11.809], [4.161, 2.634, 6.743], [5.199, 0.071, 7.892], [8.218, 5.172, 5.958], [0.951, 0.298, 6.238], [2.693, 2.35, 6.071], [10.4, 7.28, 5.958], [2.547, 5.174, 7.502], [3.906, 0.121, 8.87], [10.394, 8.866, 9.858], [8.208, 7.57, 8.858], [5.4, 6.366, 7.425], [3.919, 6.022, 5.374], [6.625, 0.3, 8.599], [1.715, 1.569, 8.4], [3.269, 1.726, 10.792], [4.995, 1.237, 6.766], [9.597, 8.398, 8.589], [3.162, 4.442, 8.83], [3.12, 7.67, 7.303], [1.366, 6.71, 5.557], [6.839, 5.731, 12.414], [1.621, 8.708, 14.11], [1.832, 9.607, 22.621], [1.833, 6.109, 22.626], [6.567, 2.004, 16.218], [1.976, 4.278, 18.512], [1.83, 2.606, 22.622], [1.161, 10.384, 15.107], [1.064, 6.133, 18.978], [1.372, 8.035, 18.276], [2.856, 9.512, 18.56], [0.657, 2.669, 18.97], [6.63, 5.89, 19.102], [8.277, 9.934, 16.493], [4.237, 4.359, 20.612], [5.12, 0.47, 17.378], [9.486, 4.365, 20.611], [2.982, 7.858, 22.197], [0.351, 1.27, 16.685], [8.88, 7.739, 17.79], [9.49, 7.857, 20.612], [6.851, 5.352, 13.996], [2.979, 0.857, 22.194], [6.758, 0.86, 20.808], [8.101, 5.778, 15.614], [0.396, 9.607, 21.092], [5.647, 6.109, 21.096], [1.594, 0.863, 18.277], [7.013, 7.73, 18.456], [9.483, 0.864, 20.609], [1.512, 4.359, 20.807], [9.523, 9.611, 22.56], [9.521, 2.612, 22.562], [8.518, 2.326, 18.129], [9.525, 6.109, 22.568], [3.059, 2.365, 18.201], [2.776, 7.452, 16.983], [3.262, 7.826, 13.705], [7.764, 4.106, 18.956], [6.762, 4.36, 20.806], [3.691, 5.998, 14.655], [6.817, 9.679, 18.943], [2.892, 3.029, 15.399], [4.233, 0.858, 20.612], [7.084, 6.108, 22.625], [4.274, 9.61, 22.57], [6.558, 6.549, 16.542], [4.773, 2.807, 17.2], [8.228, 0.859, 22.194], [0.462, 9.745, 18.992], [4.274, 6.106, 22.565], [8.233, 7.858, 22.196], [1.517, 7.858, 20.806], [2.979, 4.356, 22.196], [7.08, 2.611, 22.623], [6.764, 7.857, 20.808], [5.643, 2.61, 21.096], [7.083, 9.608, 22.622], [7.264, 0.71, 17.655], [8.688, 4.895, 17.435], [5.645, 9.608, 21.097], [6.045, 2.922, 18.781], [5.097, 7.997, 17.771], [0.394, 2.609, 21.093], [4.338, 8.726, 15.231], [8.231, 4.359, 22.195], [1.508, 0.858, 20.805], [9.914, 3.091, 16.751], [0.396, 6.11, 21.096], [3.826, 4.814, 17.756], [4.479, 6.272, 16.547], [4.239, 7.864, 20.615], [4.27, 2.608, 22.564], [8.845, 3.811, 15.183], [4.066, 9.45, 17.017], [8.955, 7.52, 15.232], [3.832, 3.909, 14.227], [4.367, 0.741, 12.366], [7.025, 2.886, 14.331], [5.227, 4.212, 15.743], [0.923, 4.307, 16.89], [8.429, 5.821, 12.137], [2.626, 0.204, 16.415], [4.282, 9.012, 12.205], [2.39, 0.801, 13.434]]}, "structure_after_r2SCAN": {"cell_angstrom": [10.5, 10.5, 28.0], "elements": "O Si O Si O O O Si Si Si Si O O O O O O O Si O O O O O O O O Si Si O O O Si Si Si Si O O O O O Si O Si Si O O Si O O O Si Si Si O O Si O O O O O O O O O O Si Si O O Si O O O O Hf O Hf O Hf O O O O O O O Hf O O O O Hf O Hf Hf Hf Hf Hf O O O O O O O O Hf Hf O O O O O O O O Hf Hf O O Hf O Hf O O Hf O Hf O Hf O O Hf O Hf O Hf Hf O Hf O O O Nb O Nb Lu Lu O O O O O O", "tags": "111000110111011110001100110111010010110011110001111000000001000001000001122112111111121221121221221122221211112111222112122222222112112122121122111111111111", "positions_angstrom": [[6.081, 4.367, 11.73], [0.975, 1.056, 12.577], [6.184, 2.823, 9.52], [8.991, 2.382, 6.478], [5.299, 9.043, 7.377], [9.316, 6.219, 5.392], [10.444, 0.895, 13.81], [7.733, 0.568, 11.692], [4.609, 7.704, 7.96], [1.558, 3.879, 11.536], [5.914, 4.304, 10.119], [0.761, 10.25, 11.613], [9.418, 9.768, 7.739], [8.677, 9.707, 11.731], [7.022, 5.364, 9.672], [3.42, 6.661, 11.851], [4.485, 4.939, 9.626], [3.86, 3.095, 8.265], [1.38, 1.75, 6.837], [6.755, 5.609, 5.384], [2.734, 3.95, 12.63], [4.621, 7.772, 9.603], [10.026, 8.776, 5.391], [5.055, 3.831, 6.125], [4.97, 2.46, 13.419], [8.295, 1.383, 10.333], [8.08, 2.36, 7.832], [4.6, 7.585, 11.254], [9.868, 6.078, 11.498], [10.262, 7.581, 11.955], [10.437, 7.407, 7.589], [7.86, 1.497, 12.977], [5.292, 5.45, 6.058], [2.692, 6.386, 6.409], [3.042, 1.412, 9.294], [8.342, 5.941, 9.017], [6.039, 6.991, 11.847], [9.686, 5.756, 9.891], [0.071, 2.704, 6.75], [8.96, 0.892, 5.773], [2.033, 4.114, 9.94], [9.087, 8.423, 16.2], [0.507, 5.04, 11.946], [10.134, 9.114, 11.391], [9.948, 10.167, 6.241], [8.339, 5.241, 7.577], [8.464, 3.611, 5.559], [7.325, 1.697, 9.106], [6.192, 0.238, 11.42], [0.197, 8.729, 16.277], [0.841, 2.425, 11.699], [4.161, 2.634, 6.743], [5.199, 0.071, 7.892], [8.218, 5.172, 5.958], [0.951, 0.298, 6.238], [2.693, 2.35, 6.071], [10.4, 7.28, 5.958], [2.547, 5.174, 7.502], [3.906, 0.121, 8.87], [10.448, 8.803, 9.832], [8.208, 7.57, 8.858], [5.4, 6.366, 7.425], [3.919, 6.022, 5.374], [6.625, 0.3, 8.599], [1.715, 1.569, 8.4], [3.301, 1.731, 10.779], [4.995, 1.237, 6.766], [9.597, 8.398, 8.589], [3.162, 4.442, 8.83], [3.12, 7.67, 7.303], [1.366, 6.71, 5.557], [6.831, 5.683, 12.41], [1.601, 8.59, 13.972], [1.508, 9.343, 22.407], [1.509, 5.845, 22.412], [6.314, 1.698, 16.011], [1.823, 4.038, 18.385], [1.507, 2.343, 22.408], [1.062, 10.24, 14.996], [0.856, 5.887, 18.782], [1.153, 7.786, 18.085], [2.625, 9.261, 18.448], [0.386, 2.452, 18.756], [6.34, 5.638, 18.882], [8.154, 9.756, 16.305], [3.914, 4.096, 20.398], [4.945, 0.213, 17.357], [9.163, 4.101, 20.397], [2.659, 7.594, 21.983], [0.203, 1.054, 16.54], [8.785, 7.437, 17.474], [9.167, 7.593, 20.398], [6.828, 5.255, 13.969], [2.656, 0.594, 21.98], [6.434, 0.596, 20.594], [8.076, 5.68, 15.594], [0.073, 9.343, 20.878], [5.324, 5.845, 20.882], [1.393, 0.625, 18.162], [6.938, 7.483, 18.321], [9.16, 0.6, 20.395], [1.188, 4.096, 20.593], [9.2, 9.347, 22.346], [9.198, 2.348, 22.348], [8.283, 2.109, 17.946], [9.201, 5.845, 22.354], [2.842, 2.127, 18.126], [2.663, 7.244, 16.87], [3.222, 7.657, 13.666], [7.486, 3.856, 18.776], [6.438, 4.096, 20.592], [3.629, 5.811, 14.624], [6.775, 9.414, 18.74], [3.032, 2.721, 15.399], [3.91, 0.595, 20.398], [6.76, 5.845, 22.411], [3.95, 9.346, 22.356], [6.468, 6.442, 16.412], [4.53, 2.514, 17.016], [7.905, 0.596, 21.98], [0.207, 9.48, 18.782], [3.95, 5.843, 22.351], [7.91, 7.594, 21.982], [1.193, 7.594, 20.592], [2.656, 4.093, 21.982], [6.757, 2.347, 22.409], [6.44, 7.594, 20.594], [5.32, 2.346, 20.882], [6.759, 9.344, 22.408], [7.077, 0.488, 17.49], [8.568, 4.694, 17.391], [5.321, 9.344, 20.883], [5.804, 2.628, 18.611], [4.972, 7.788, 17.74], [0.071, 2.346, 20.879], [4.269, 8.549, 15.172], [7.908, 4.096, 21.981], [1.185, 0.594, 20.591], [9.8, 2.887, 16.689], [0.073, 5.846, 20.882], [3.651, 4.564, 17.613], [4.402, 6.058, 16.529], [3.915, 7.601, 20.401], [3.947, 2.345, 22.35], [8.772, 3.685, 15.126], [3.894, 9.196, 16.965], [8.84, 7.397, 14.952], [3.832, 3.76, 14.199], [4.365, 0.636, 12.322], [6.985, 2.781, 14.291], [5.215, 4.053, 15.69], [0.854, 4.056, 16.71], [8.413, 5.763, 12.103], [2.495, 0.0, 16.327], [4.241, 8.915, 12.193], [2.382, 0.753, 13.358]]}, "run_times": ["melt and quench of 2 cells with the learned potential PET-MAD, 64 runs (156 atoms): 2,317 to 8,830 s each on 4 vCPUs (AMD EPYC, Intel Xeon).", "r²SCAN relaxation, 128 runs (156 atoms): 82 to 700 s each on 16 vCPUs (AMD EPYC, Intel Xeon).", "HSE06 single point, 4 runs (156 atoms): 394 to 645 s each on 16 vCPUs (AMD EPYC, Intel Xeon)."]}